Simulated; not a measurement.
{"formula": "Ba3Cu4Al4", "space_group": "I-43m", "property": "relaxed structure and formation energy", "method": {"name": "r²SCAN", "program": "dft", "known_error": "On alloys and other crystals with few anions or none in our tests, it missed measured formation enthalpies by 0.05 eV per atom and volumes by 1.5% on average. Its competing phases and elements may have used any of our builds. Put on one zero, their energies agreed within 0.13 meV per atom in nine of ten, but about one magnetic run in fifty ended in another state."}, "notes": ["A learned potential took the relaxation's first steps, and DFT finished it. No distortion of lower symmetry was looked for, except any that an order of spins or orbitals brings, so the crystal may be unstable against one.", "The hull is built from a list of measured and predicted phases of these elements, in the same method. Most of those were relaxed by a learned potential and then loosely by DFT, which in a few left the potential's cell as it was.", "In our tests the cohesive energies of 22 transition metals missed by 0.4 eV per atom on average, and a compound carries its elements' errors in proportion.", "The states at the Fermi level are averaged over about 0.1 eV.", "The formation energy is relative to bcc Ba, fcc Cu and fcc Al.", "Our list of phases has no other structure of this formula, so none was compared."], "caution": "Some of these results are doubtful; see the notes after them.", "structure": {"cell": {"a": 8.014}, "sites": [["Ba", "6b", 0, 0.5, 0.5], ["Cu", "8c", 0.185, 0.185, 0.185], ["Al", "8c", 0.3713, 0.3713, 0.3713]], "relaxed_in": "r²SCAN", "before_relaxation": {"source": "a guess, made by putting other elements into a known structure and scaling its cell", "space_group": "I-43m", "cell": {"a": 8.039}, "sites": [["Ba", "6b", 0, 0.5, 0.5], ["Cu", "8c", 0.1898, 0.1898, 0.1898], ["Al", "8c", 0.3704, 0.3704, 0.3704]]}}, "values": {"formation_energy_eV_per_atom": -0.137, "energy_above_hull_meV_per_atom": 127, "cohesive_energy_eV_per_atom": 3.42, "band_gap_eV": 0.0, "states_at_fermi_level_per_eV_per_atom": 1.07, "unenhanced_sommerfeld_coefficient_mJ_per_K2_per_mol_of_atoms": 2.52, "density_g_per_cm3": 4.99, "volume_Å3_per_atom": 23.4, "magnetic_order": "none", "dimensions_of_bonding": 3, "is_polar": false, "nearest_neighbours_Å": {"Cu–Al": 2.59, "Ba–Cu": 3.28}, "neighbours": {"Ba": "8 Cu (4 at 3.28 and 4 at 3.87 Å), 4 Al at 3.31 Å and 4 Ba at 4.01 Å", "Cu": "4 Al at 2.59 Å and 6 Ba (3 at 3.28 and 3 at 3.87 Å)", "Al": "4 Cu at 2.59 Å, 3 Al at 2.92 Å and 3 Ba at 3.31 Å"}, "lowest_mixture_of_other_formulas": [{"formula": "BaCu2Al3", "space_group": "Cmcm", "share_of_atoms": 0.545, "formation_energy_eV_per_atom": -0.336, "structure_is_from": "OQMD"}, {"formula": "BaCu2Al", "space_group": "R-3m", "share_of_atoms": 0.364, "formation_energy_eV_per_atom": -0.224, "structure_is_by_analogy": true}, {"formula": "Ba", "share_of_atoms": 0.091}], "energy_above_that_mixture_meV_per_atom": 127}, "notes_on_the_results": {"notes": ["In a separate calculation of its elastic constants at 0 K, a strain lowered the structure's energy, so it came out mechanically unstable. These values are for it undistorted.", "No lower state came from starting with parallel spins. The first, coarse run had moments, which died in the relaxation."]}, "run_times": {"relaxation_and_ground_state": ["The learned potential PET-MAD, first guess at the structure, which DFT may not use (11 atoms): 17 s on 4 vCPUs (AMD EPYC).", "r²SCAN single point, 5 runs (11 atoms): from 8 s (5×5×5 k-mesh, light settings) to 19 s (5×5×5 k-mesh, spin-polarised, light settings) on 4 vCPUs (AMD EPYC), summing to 65 s.", "r²SCAN relaxation, 2 runs (11 atoms, 6×6×6 k-mesh, spin-polarised, 5 steps): 14 to 15 s each on 16 vCPUs (AMD EPYC).", "r²SCAN single point with band energies (11 atoms, 6×6×6 k-mesh, bands at 50 k-points): 23 s on 4 vCPUs (AMD EPYC).", "Together these used 15 vCPU-minutes."]}}